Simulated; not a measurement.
{"formula": "NiAuS2", "space_group": "P6_3/mmc", "property": "electric field gradients and quadrupole couplings", "method": {"name": "r²SCAN", "program": "our DFT code", "known_error": "These runs use our DFT code's usual PAW data, as the ground state did."}, "notes": ["The gradients are for atoms at rest. Vzz is the tensor's principal value of largest size. A coupling is the size of eQVzz/h, for the isotope's tabulated quadrupole moment Q (Stone, IAEA, INDC(NDS)-0833, 2021).", "Spin–orbit coupling is left out, which can move the gradients at and beside Au. In our tests it moved some heavy elements' by next to nothing, and Bi's in Bi₂Se₃ by over half.", "The gradients are those of the magnetic state, whose order, uneven filling of the orbitals or slight distortion can give a site a gradient or an asymmetry that the structure's symmetry forbids. Where it makes a site's atoms differ, the largest is given. An NQR line leaves out the hyperfine field of that order, which would split it.", "The remaining notes are on the crystal's structure and ground state.", "Without a U, r²SCAN can turn an insulating sulfide or selenide with moments into a metal, as r²SCAN did GaV₄S₈ in our tests, though most such metals had no gap in HSE06 either.", "r²SCAN can give a metal moments that are too large, or that the real one lacks, and can choose the wrong order."], "caution": "Some of these results are doubtful; see the notes after them.", "structure": {"cell": {"a": 3.407, "c": 13.977}, "sites": [["Ni", "2a", 0, 0, 0], ["Au", "2c", "1/3", "2/3", 0.25], ["S", "4f", "1/3", "2/3", 0.0856]], "relaxed_in": "r²SCAN", "starting_structure": "a calculated one from the Alexandria database"}, "values": {"sites": {"Ni": {"Vzz_1e21_V_per_m2": 2.23, "asymmetry": 0.0, "isotope": "61Ni", "quadrupole_coupling_size_MHz": 8.74, "highest_NQR_line_MHz": 4.37}, "Au": {"Vzz_1e21_V_per_m2": -45.1, "asymmetry": 0.0, "Vzz_axis": "along c (towards a neighbouring S)", "isotope": "197Au", "quadrupole_coupling_size_MHz": 596, "highest_NQR_line_MHz": 298}, "S": {"Vzz_1e21_V_per_m2": 1.65, "asymmetry": 0.0, "isotope": "33S", "quadrupole_coupling_size_MHz": 2.76, "highest_NQR_line_MHz": 1.38}}}, "ground_state": {"method": "r²SCAN", "program": "our DFT code", "energy_above_hull_meV_per_atom": 0, "magnetic_order": "antiferromagnetic"}, "notes_on_the_results": {"notes": ["By Löwdin's projections in our DFT code, Au's d orbitals hold 9.64 electrons, and dxy + dx²−y² − (dxz + dyz)/2 − dz² is +0.27, with z along the axis of Vzz. These counts move charge from anions to cations, so they compare only between sites with like neighbours, and to about 0.03 electron. A positive imbalance makes Vzz more positive, but uneven p orbitals, which aren't counted, often outweigh it.", "The gradient at Au is less sure than the known error says. Those of linear gold(I) were 11 to 38% too small, and those of square-planar gold(III) up to 1.9 mm/s off, most of all where the measured one is near zero.", "The gradient at Ni is less sure than the known error says. In our repeats of gradients over 0.3 × 10²¹ V/m² that passed our other checks, our DFT code's and VASP's sizes differed by over a quarter at 17 of 48 sites of Ni, against 4% of the sites of most other elements.", "At Ni and S, a coarser mesh of k-points may change the gradient by up to a quarter, or by 0.04 × 10²¹ V/m² where it is small.", "The remaining notes are on the crystal's structure and ground state.", "The Ni ions lie on a symmetry axis and, by a rough count from the net moment, may have their d level partly filled, and no run started from a Jahn–Teller distortion that alternates from ion to ion. So r²SCAN could have missed a gap that needs such a distortion, or an order of the orbitals or charges."]}, "run_times": {"this_property": ["Our DFT code, r²SCAN single point with electric field gradients, 3 runs (8 atoms, 3,456 k-points, spin-polarised): 2.5 to 7.5 min each on 4 vCPUs (Intel Xeon), summing to 13 min.", "Our DFT code, r²SCAN search for the lowest filling of the orbitals with electric field gradients (8 atoms, 3,456 k-points, spin-polarised): 3.6 min on 4 vCPUs (Intel Xeon).", "Our DFT code, r²SCAN single point with electric field gradients on a coarser k-mesh as a check, 3 runs (8 atoms, 1,805 k-points, spin-polarised): 1.8 to 2.7 min each on 4 vCPUs (Intel Xeon), summing to 6.5 min.", "Our DFT code, r²SCAN search for the lowest filling of the orbitals with electric field gradients on a coarser k-mesh as a check (8 atoms, 1,805 k-points, spin-polarised): 2.3 min on 4 vCPUs (Intel Xeon).", "Our DFT code, r²SCAN single point (8 atoms, 900 k-points, spin-polarised): 51 s on 16 vCPUs (Intel Xeon).", "Together these used 1.9 vCPU-hours."]}}